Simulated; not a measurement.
{"step": "Ru(CH3)Cp(CO)2* → Ru(CH3)(CO)2* + (Cp)*", "covered_by": "CO*, 12 in the cell, or 7.5 a nm²", "abbreviations": {"Cp": "cyclopentadienyl, C5H5"}, "face": "Ru(0001)", "about": "Part of a network of reactions for the thermal atomic layer deposition of Ru on itself. The slab was cut from the crystal at rev-vdW-DF2's lattice (a = 2.711, c = 4.276 Å), and is 6.4 Å thick, with its lowest 50% of atoms held. In rev-vdW-DF2's tests of this slab with Cl, CO and an adatom, a finer k-mesh than the energies' moved an energy of adsorption by up to 0.01 eV (0.5%), a wider cell (where the site was the same) by 0.01 eV (0.6%), and more held layers by 0.07 eV (3.3%), where the percentages are of those energies' mean size.", "method": "Plane-wave PAW DFT in our DFT code. rev-vdW-DF2 made the structures and vibrations, from starts that learned potentials proposed, and r²SCAN+rVV10, optB88-vdW and RPBE are single points on those structures. optB88-vdW is close kin to rev-vdW-DF2, so their agreement shows little. RPBE has no dispersion, so it binds large fragments too weakly, to the slab and to each other. A star marks what is adsorbed. Energies are electronic, with no zero-point energy unless they say so. PET-MAD ran with D3 dispersion. The slab is Ru100, with its lowest 50 atoms held, in a cell of 1.59 nm² by 25 Å, with a dipole correction. Its k-mesh is 2×2 shifted for structures and 3×3 shifted for energies, which are extrapolated from a Gaussian smearing of 0.2 eV. Each energy had a search for lower electronic states. rev-vdW-DF2's also tested for a magnet, and the other methods have spin only where it found one. In a bond or a structure the slab's atoms are marked (s) and the layer's (l), and z is from the slab's highest atom under the layer alone. Atoms count as bonded within 1.22 times the sum of their covalent radii plus 0.1 Å, and hollows of different stacking aren't told apart. Wavenumbers are with the slab held still, so by the reduced mass the stretch of a bond to one of its atoms is too low, by up to about half where that atom is much the lighter. The layer is held still too, so the stretch of a heavy atom's bond to one of its light atoms can be several times too low. The layer's copies are spectators, and whatever the equation names is added to them. Every structure has that same count, which stay whole on the slab but are arranged anew, and its energy is taken against the layer alone, as its own search arranged it, which needn't be the lowest way. What is added can squeeze the spectators into the rest of a small cell, which can cost more than on a wide face at this coverage. Only a metal atom that is added, bare or in a complex, may bond to spectators, and not if one of its ligands is their like. Any other bond to one counts as another species, and so as another step. Whether such a layer would form, or last at a process's temperature, isn't tested here. Each reactant and product is at its lowest found, in a cell of its own with the whole layer. But Ru(CH3)Cp(CO)2* was sought by landing the free molecule, so a lower form may lie behind a barrier. A path may pass through such a form, and the values still count from the given one.", "the_layer_alone_in_rev-vdW-DF2": {"copies_by_their_bonds": {"C to 1 Ru": 9, "C to 3 Ru": 3}}, "search": "The learned potential PET-MAD began 64 scans, tried tops in 192 further arrangements of the spectators, and refined the lowest. DFT tried 3 of its lowest paths, and a lower one may exist. Moves between sites, of the spectators too, are taken to be faster than the step.", "known_errors": ["Against 15 barriers of small molecules on Ru, Rh, Ir and NiAl, derived from measurements (three are those of functionals that match molecular beams, one of them RPBE), the mean absolute error was 0.41 eV (46% of the mean size) in rev-vdW-DF2, 0.50 (55%) in r²SCAN+rVV10, 0.35 (39%) in optB88-vdW and 0.16 (18%) in RPBE. On average rev-vdW-DF2 put the 7 from the gas 0.56 eV (77%) too low, the 5 splittings on the surface 0.29 eV (31%) too low and the 3 recombinations 0.28 eV (22%) too high. In rev-vdW-DF2, 29 differences between them of over 0.2 eV (0.87 on average) were 58% off, and 86% had the right sign. So rev-vdW-DF2 missed our pass mark (0.2 eV and 25%, with differences under 50% off and 85% right in sign). RPBE met it. Trends between faces are barely tested. No measured case had a halogen, a precursor or a large ligand, or was on Mo or a silicide.", "In all 26 whole reactions that were checked against tabulated enthalpies (of metal halides, carbonyls and RuO₄), all four methods put the way from the gaseous precursor to the film too far uphill, by a mean 1.6 to 1.9 eV a molecule (47% to 57% of the mean size). Their spread doesn't show this error, and how it's shared among the steps is unknown.", "That check is of clean faces. Among spectators only two values were checked, water's binding among O on Ru and CO's barrier to burning among O on Rh (with 0.44 of a layer, against the measured 0.5), and the mean absolute error was 0.18 eV (20% of the mean size) in rev-vdW-DF2, 0.33 (37%) in r²SCAN+rVV10, 0.18 (21%) in optB88-vdW and 0.27 (30%) in RPBE. These are too few for a pass.", "A lower arrangement may exist. A fragment that is no step's reactant has seldom had such a start.", "Of 161 random states and tops on covered faces, a search twice as long from another seed found one lower by over 0.1 eV for 29 (18%), by 1.12 eV at most, and only a higher one for 25. It found one for 1 of the 2 that had none.", "In 14 random cases with no spin in the narrower cells, VASP's r²SCAN+rVV10 gave the saddles' heights over their two ends within 0.008 eV of this program's on average (1.0% of their mean size), and 0.04 eV at worst."], "outcome": "On the lowest proposed path DFT couldn't converge this step's saddle, so the barrier is only an estimate, which may be too high or too low. The top is no stationary point: DFT relaxed it with its reacting coordinates held where PET-MAD's path was highest, and with springs on any other bond within the adsorbate that was about to part. Its distances from the slab were held too, as a first relaxation slid away from that point or was otherwise unsound. ", "top_above_the_reactants_eV": {"clean": {"r²SCAN+rVV10": 0.82, "optB88-vdW": 0.68, "RPBE": 0.8}}, "top_above_the_free_molecule_eV": {"clean": {"r²SCAN+rVV10": -2.52, "optB88-vdW": -1.97, "RPBE": 0.38}}, "entrance": "PET-MAD pressed the molecule through the layer onto the slab and lifted it off in several ways, and DFT relaxed only the highest point of the lowest one or two, with the height of its centre held and springs that keep its bonds from stretching far, which can raise it. A point whose layer then moved by over 0.8 Å is passed over, so the easiest way in may be lower. It lay 4.6 Å from the slab, and at 0.04 eV against the free molecule in rev-vdW-DF2. So no clear barrier over the gas was seen, but the potential may hide one further in. The layer moved by up to 0.4 Å in that relaxation, so a point further in may lie higher.", "in_rev-vdW-DF2": {"apart": {"Ru(CH3)Cp(CO)2*": "Ru to 3 Ru; C to 3 Ru (×2); O to 1 Ru (×2)"}, "at_the_top": {"bonds_to_the_slab_Å": {"Ru1–Ru(s)": [2.44, 2.65, 2.95], "C6–Ru(s)": [2.26], "C10–Ru(s)": [2.22], "C12–Ru(s)": [2.29, 2.43], "C14–Ru(s)": [2.33, 2.4], "C16–Ru(s)": [2.02], "O17–Ru(s)": [2.31], "C18–Ru(s)": [2.01]}, "own_bonds_Å": {"Ru1–C2": 2.12, "Ru1–C8": 2.34, "C6–C8": 1.47, "C8–C10": 1.45, "C10–C12": 1.46, "C6–C14": 1.45, "C12–C14": 1.48, "Ru1–C16": 1.97, "C16–O17": 1.23, "Ru1–C18": 2.07, "C18–O19": 1.18}, "bader_charge_e": -0.72, "bader_charges_e": {"Ru1": 0.56, "C2": -0.21, "C6": -0.1, "C8": -0.15, "C10": -0.11, "C12": -0.18, "C14": -0.18, "C16": 0.54, "O17": -1.07, "C18": 0.69, "O19": -1.06}, "work_function_eV": {"the_layer_alone": 6.45, "with_it": 6.04}, "wavenumbers_cm-1": "156i 67 91 115 129 158 175 184 188 198 224 231 259 264 288 306 316 347 367 394 399 447 463 528 534 625 666 730 761 789 814 827 906 918 932 943 994 1039 1055 1161 1205 1236 1265 1292 1341 1352 1423 1530 1768 2903 2953 3032 3076 3080 3115 3121 3150", "to_the_nearest_spectators_Å": ["H13–C(l) 2.38", "H13–O(l) 2.45", "H15–C(l) 2.60"]}}, "notes": ["On the clean face, the reactants are still whole on both sides of the saddle, so it only changes how they're bound.", "The two faces' tops are bound in unlike ways, so their difference includes a change of path.", "In RPBE the reactant lies above the free molecule at this structure, so barriers and rates from that state mean little there."], "doubts": ["Some of these results are doubtful; see the notes after them."], "notes_on_the_results": {"doubts": ["On PET-MAD 16 of 112 starts of Ru(CH3)Cp(CO)2* on the clean face broke up, so it may split as it lands. Its state is only the lowest that stayed whole."]}, "run_times": ["a search for a fragment's layers with the learned potential PET-MAD (162 atoms): 6,387 s on 16 vCPUs (Intel Xeon).", "anneals by molecular dynamics, and relaxations with a learned potential, and not DFT (124 atoms): 108 s on one shared H100.", "relaxations with a learned potential, and not DFT (124 atoms): 2 s on one shared H100.", "rev-vdW-DF2 relaxation of a slab in our DFT code, 4 runs (124 atoms): 232 to 694 s each on 16 vCPUs (AMD EPYC).", "rev-vdW-DF2 single point on a slab in our DFT code, with a search for lower electronic states, 3 runs (124 to 143 atoms): 62 to 3,540 s each on 16 vCPUs (AMD EPYC, Intel Xeon).", "a search for a fragment's poses with the learned potential PET-MAD (119 atoms): 1,992 s on 16 vCPUs (Intel Xeon).", "a search for a step's saddles with the learned potential PET-MAD, 2 runs (119 to 143 atoms): 4,198 to 8,285 s each on 16 vCPUs (AMD EPYC, Intel Xeon).", "a search for a fragment's poses among spectators with the learned potential PET-MAD (143 atoms): 1,389 s on 16 vCPUs (AMD EPYC).", "rev-vdW-DF2 search for a saddle and its ends in our DFT code, with the learned potential PET-MAD choosing the steps (143 atoms): 8,874 s on 16 vCPUs (AMD EPYC).", "r²SCAN+rVV10 single point on a slab in our DFT code, with a search for lower electronic states, 2 runs (124 to 143 atoms): 342 to 779 s each on 16 vCPUs (AMD EPYC, Intel Xeon).", "optB88-vdW single point on a slab in our DFT code, with a search for lower electronic states, 2 runs (124 to 143 atoms): 107 to 222 s each on 16 vCPUs (AMD EPYC, Intel Xeon).", "RPBE single point on a slab in our DFT code, with a search for lower electronic states, 2 runs (124 to 143 atoms): 108 to 328 s each on 16 vCPUs (AMD EPYC, Intel Xeon).", "rev-vdW-DF2 relaxation of a held top in our DFT code, with the learned potential PET-MAD choosing the steps (143 atoms): 1,509 s on 16 vCPUs (Intel Xeon).", "rev-vdW-DF2 force constants of an adsorbate by finite differences in our DFT code, 4 runs (143 atoms): 1,751 to 4,659 s each on 16 vCPUs (Intel Xeon)."]}